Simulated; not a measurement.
{"formula": "SrRuRhP2", "space_group": "I-4m2", "property": "electric field gradients and quadrupole couplings", "method": {"name": "r²SCAN", "program": "dft", "known_error": "In our tests on 74 crystals, 83 quadrupole couplings of various elements lay typically 10% from the measured ones, and within 25% four times in five, though small ones can be far off."}, "notes": ["The gradients are for atoms at rest. Vzz is the tensor's principal value of largest size. A coupling is the size of eQVzz/h, for the isotope's tabulated quadrupole moment Q (Stone, IAEA, INDC(NDS)-0833, 2021)."], "caution": "Some of these results are doubtful; see the notes after them.", "values": {"sites": {"Sr": {"Vzz_1e21_V_per_m2": -3.18, "asymmetry": 0.0, "isotope": "87Sr", "quadrupole_coupling_size_MHz": 23.5, "highest_NQR_line_MHz": 3.91}, "Ru": {"Vzz_1e21_V_per_m2": 1.19, "asymmetry": 0.0, "Vzz_axis": "along c", "isotope": "101Ru", "quadrupole_coupling_size_MHz": 13.2, "highest_NQR_line_MHz": 3.97}, "Rh": {"Vzz_1e21_V_per_m2": 3.02, "asymmetry": 0.0}, "P": {"Vzz_1e21_V_per_m2": -2.16, "asymmetry": 0.87}}}, "structure": {"cell": {"a": 3.965, "c": 11.81}, "sites": [["Sr", "2a", 0, 0, 0], ["Ru", "2c", 0, 0.5, 0.25], ["Rh", "2d", 0, 0.5, 0.75], ["P", "4e", 0, 0, 0.3528]], "relaxed_in": "r²SCAN", "starting_structure": "a calculated one from the Open Quantum Materials Database"}, "ground_state": {"method": "r²SCAN", "program": "dft", "energy_above_hull_meV_per_atom": 0, "magnetic_order": "none"}, "notes_on_the_results": {"notes": ["By Löwdin's projections, Ru's d orbitals hold 7.47 electrons, and dxy + dx²−y² − (dxz + dyz)/2 − dz² is −0.25, with z along the axis of Vzz. These counts move charge from anions to cations, so they compare only between sites with like neighbours, and to about 0.03 electron. A positive imbalance makes Vzz more positive, but uneven p orbitals, which aren't counted, often outweigh it.", "At Sr, Rh and P, a coarser mesh of k-points may change the gradient by up to a quarter, or by 0.04 × 10²¹ V/m² where it is small.", "Where the asymmetry is near 1, Vzz's sign and axis say little."]}, "run_times": {"this_property": ["r²SCAN single point with electric field gradients, 2 runs (5 atoms): 24 s (2,048 k-points) and 32 s (4,608 k-points) on 4 vCPUs (AMD EPYC).", "r²SCAN single point (5 atoms, 972 k-points): 19 s on 4 vCPUs (AMD EPYC).", "Together these used 5.0 vCPU-minutes."]}}